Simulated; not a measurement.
{"formula": "U2PtSi2", "space_group": "C2/m", "property": "electric field gradients and quadrupole couplings", "method": {"name": "r²SCAN", "program": "dft", "known_error": "These runs use the DFT code's usual PAW data, as the ground state did."}, "notes": ["The gradients are for atoms at rest. Vzz is the tensor's principal value of largest size. A site's number counts its element's sites in the structure's order.", "Spin–orbit coupling is left out, which can move the gradients at and beside U and Pt. In our tests it moved some heavy elements' by next to nothing, and Bi's in Bi₂Se₃ by over half.", "We haven't compared a gradient at Pt with measurement, so the known error doesn't cover it.", "The gradients are those of the magnetic state, whose order, uneven filling of the orbitals or slight distortion can give a site a gradient or an asymmetry that the structure's symmetry forbids. Where it makes a site's atoms differ, the largest is given.", "The remaining notes are on the crystal's structure and ground state.", "A partly filled 5f shell has several states in r²SCAN, and a calculation can end in one that is up to 0.1 eV per atom above the lowest, with another gap and another ranking of the magnetic orders. In our tests, r²SCAN's volumes for metals with moments on uranium ran from 4% too small to 7% too large.", "DFT can miss strong correlation in the 5f bands of uranium, so the real states at the Fermi level may be quite different.", "r²SCAN can give a metal moments that are too large, or that the real one lacks, and can choose the wrong order."], "caution": "Some of these results are doubtful; see the notes after them.", "structure": {"cell": {"a": 10.852, "b": 3.999, "c": 9.351, "beta": 110.41}, "sites": [["U", "4i", 0.0067, 0, 0.3663], ["U", "4i", 0.2085, 0, 0.0694], ["Pt", "4i", 0.2947, 0, 0.6815], ["Si", "4i", 0.326, 0, 0.4218], ["Si", "4i", 0.4896, 0, 0.1223]], "relaxed_in": "r²SCAN", "starting_structure": "a calculated one from the Alexandria database"}, "values": {"sites": {"U1": {"Vzz_1e21_V_per_m2": null}, "U2": {"Vzz_1e21_V_per_m2": null}, "Pt": {"Vzz_1e21_V_per_m2": 13.3, "asymmetry": 0.1, "Vzz_axis": "along c (towards a neighbouring Si)"}, "Si1": {"Vzz_1e21_V_per_m2": 2.69, "asymmetry": 0.41}, "Si2": {"Vzz_1e21_V_per_m2": 0.98, "asymmetry": 0.63}}}, "ground_state": {"method": "r²SCAN", "program": "dft", "energy_above_hull_meV_per_atom": 91, "magnetic_order": "antiferromagnetic"}, "notes_on_the_results": {"notes": ["In 10²¹ V/m², Vzz comes out as +51.0 (asymmetry 0.12) at U1 and −58.0 (asymmetry 0.18) at U2. That isn't given as a value, since the f shell may be partly filled, and this calculation can't be relied on for which of its orbitals are filled.", "By Löwdin's projections in the DFT code, Pt's d orbitals hold 8.81 electrons, and dxy + dx²−y² − (dxz + dyz)/2 − dz² is −0.03, with z along the axis of Vzz. These counts move charge from anions to cations, so they compare only between sites with like neighbours, and to about 0.03 electron. A positive imbalance makes Vzz more positive, but uneven p orbitals, which aren't counted, often outweigh it.", "The gradient at Pt is what is left of large parts that cancel.", "At Si1 and Si2, a coarser mesh of k-points may change the gradient by up to a quarter, or by 0.04 × 10²¹ V/m² where it is small.", "The remaining notes are on the crystal's structure and ground state.", "The ground state's moments on uranium are the spins alone, without the orbital moments that spin–orbit coupling brings. The real moments on uranium, and their order, may be quite different, and in many such metals they vanish.", "In its magnetic order, a distortion strains the crystal by up to 0.3% and shifts atoms by up to 0.02 Å, which is averaged out in the structure that is given."]}, "run_times": {"this_property": ["r²SCAN single point with electric field gradients (20 atoms, 528 k-points, spin-polarised): 9.8 min on 16 vCPUs (Intel Xeon).", "r²SCAN single point with electric field gradients on a coarser k-mesh as a check (20 atoms, 270 k-points, spin-polarised): 4.0 min on 16 vCPUs (Intel Xeon).", "r²SCAN single point (20 atoms, 270 k-points, spin-polarised): 11 min on 16 vCPUs (Intel Xeon).", "Together these used 6.7 vCPU-hours."]}}